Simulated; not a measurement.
{"formula": "Sc3Rh2PdSn3", "space_group": "P-62m", "property": "orbital make-up of the electronic states", "method": {"name": "r²SCAN, with Löwdin's projections of the states", "program": "our DFT code", "known_error": "In our tests on 61 crystals, our DFT code and VASP agreed within 0.05 eV on a centre and 1 point on a share nine times in ten, but another choice of orbitals often changes a share by 10 to 60% of itself, and typically moves a centre by 0.1 eV, or by 0.3 for an early metal's d and 0.7 for a metal's p."}, "notes": ["Our DFT code projects the states on free atoms' orbitals, made orthogonal by Löwdin's method, and our own script averages over energy, so counts and shares are approximate.", "A shell's centre is the mean energy of the middle 80% of its filled states, over all its element's atoms, and its marks are the means around their 10% and 90% points. Its count includes its share of the bonds, so a formally empty shell has one too.", "Energies are from the Fermi level, and states are counted down to −12 eV, or −17 for Sc 3d, Sn 5s and Sn 5p. A shell may have gaps between its marks, so its centre is a mean and needn't be a level. Weight in a distant band can pull a mark far out, and the centre too.", "Densities of states are of both spins, and are converged to about 5%, except beside narrow peaks and in dips. Those at the Fermi level are averaged over about 0.1 eV, so beside a steep edge they take in its tail.", "The rest of the states lies in shells that aren't named, such as most elements' outer s, or in no orbital, as between the atoms. Most metals' empty p shells aren't projected on, so their neighbours' counts and shares take in part of that weight.", "The d shell of Sc is wide enough to take in part of the neighbours' states, so its weight in the filled states and at the Fermi level can be too high.", "These states are calculated without spin–orbit coupling, which would split Sn 5p."], "values": {"filled_shells": {"Sc 3d": {"electrons_per_atom": 1.8, "centre_eV": -2.13, "lower_mark_eV": -5.4, "upper_mark_eV": -0.4}, "Rh 4d": {"electrons_per_atom": 8.5, "centre_eV": -2.41, "lower_mark_eV": -3.7, "upper_mark_eV": -1.1}, "Pd 4d": {"electrons_per_atom": 9.3, "centre_eV": -4.03, "lower_mark_eV": -5.4, "upper_mark_eV": -2.5}, "Sn 5s": {"electrons_per_atom": 1.4, "centre_eV": -8.07, "lower_mark_eV": -9.6, "upper_mark_eV": -3.4}, "Sn 5p": {"electrons_per_atom": 3.0, "centre_eV": -3.17, "lower_mark_eV": -5.8, "upper_mark_eV": -0.7}}, "states_at_the_fermi_level_per_eV_per_atom": 0.25, "mean_states_per_eV_per_atom_in_ranges_from_the_fermi_level": {"−1.5 to 0 eV": 0.57, "−0.3 to 0 eV": 0.29, "0 to 0.3 eV": 0.29, "0 to 1.5 eV": 0.49}, "shares_at_the_fermi_level_percent": {"Sc 3d": 43, "Sn 5p": 24, "Rh 4d": 22, "Pd 4d": 2, "Sn 5s": 1, "the rest": 8}, "states_at_the_fermi_level_per_eV_per_atom_of_its_element": {"Sc 3d": 0.32, "Rh 4d": 0.24, "Pd 4d": 0.054, "Sn 5s": 0.01, "Sn 5p": 0.18}}, "structure": {"cell": {"a": 7.578, "c": 3.407}, "sites": [["Sc", "3f", 0.3927, 0, 0], ["Rh", "2d", "1/3", "2/3", 0.5], ["Pd", "1a", 0, 0, 0], ["Sn", "3g", 0.7186, 0, 0.5]], "relaxed_in": "r²SCAN", "starting_structure": "a calculated one from the Open Quantum Materials Database"}, "ground_state": {"method": "r²SCAN", "program": "our DFT code", "energy_above_hull_meV_per_atom": 17, "magnetic_order": "none"}, "notes_on_the_results": {"notes": ["Within 1.5 eV of the Fermi level the density of states, per eV and atom and averaged over about 0.1 eV, is highest (0.90) at the upper end of that range. Within 1.5 eV of the Fermi level it is lowest (0.22) at −0.05 eV."]}, "run_times": {"this_property": ["Our DFT code, r²SCAN single point with density of states (9 atoms, 360 k-points, 1,900-point k-mesh for the density of states): 21 s on 16 vCPUs (AMD EPYC)."]}}